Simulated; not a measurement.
{"film": "amorphous In–Zn oxide (In:Zn = 1:5)", "defect": "one added H", "method": "Plane-wave PAW DFT in VASP 6.6.1, with the potentials In_d, Ga_d_GW, Zn, O and H, at 450 eV, in a periodic amorphous cell of about 72 metal atoms, made self-consistent at the one k-point (¼, ¼, ¼). Each run begins with a rough one in PBEsol, which in a charged cell gives a BRMIX warning, as it starts from neutral atoms. Every run is a single point at a structure that r²SCAN relaxed in our DFT code, in a cell that a learned potential had quenched. A defect's structure is a minimum from a search about one site. It needn't be the lowest there, nor its charge the stable one. The cell has one defect for about 100 O, and a uniform background cancels any charge. Its O are matched to the perfect film's by the least movement, which also names any vacant site, and a distance from the defect is from the nearest of that site and its H. r²SCAN and LAK are meta-GGAs, and HSE06 is a screened hybrid. A shift is a core electron's binding energy, as XPS sees it, less its element's mean in the perfect cell. An initial-state shift has no hole, and is that of the depth of r²SCAN's 1s level, for the metals too. A shift with the hole comes from the cost in total energy of taking an electron from one atom's O 1s, In 3d, Ga 2p or Zn 2p shell and out of the cell, while the valence electrons relax, without spin, and the atoms and the other core electrons are held. That cost less the 1s level's depth is set against its mean over eight O, or two atoms of that metal, drawn at random from the perfect cell, and the difference is added to the initial-state shift. A defect's cell is aligned with the perfect one on the levels of the half of the atoms that lie furthest from the defect. The atoms described are any hydroxyl's O, the nearest metal to any H on metal and, where electrons are trapped, the nearby metal or pair of metals whose spheres gain most s electrons in r²SCAN. Beside an H, those must also match the metals that hold the electrons in our DFT code. If that leaves no O or no metal, the most changed one is added, which is that within 4 Å whose 1s level the defect moves most, up or down. In, Ga and Zn count as bonded to O within 2.65, 2.35 and 2.5 Å, and to H within 2.45, 2.2 and 2.25, and H to O within 1.3.", "film's_making": "The film is modelled by 6 cubic, periodic and stoichiometric cells of 150 atoms, with no surface and no hydrogen of their own. A learned potential cooled each from a melt, at 30 K/ps from 1,900 to 700 K, at no pressure. Most compositions were cooled more slowly, but those like this one then tend to crystallise. 2 more of this film's cells were dropped for beginning to crystallise. r²SCAN relaxed the cells to zero pressure, though a cube keeps a shear stress of about 1 GPa, and aged them: it put a vacancy (neutral, and +2) or a proton at each O, or a hydride beside each metal atom, relaxed, undid that and relaxed again, and kept any form that was over 0.04 eV lower with no O–O or metal–metal bond. A wider search can still find lower ones. A sputtered or ALD film isn't made so, and its structure may differ.", "known_errors": "An initial-state shift can have the wrong sign beside a defect: in our first 450 or so defects, r²SCAN's hole added 0.4 to 1.0 eV at a hydroxyl, and took 0.3 to 1.0 eV from a metal with trapped electrons, 0.2 ± 0.1 from a hydride's metal and 0.1 ± 0.2 from an O beside a vacancy. Beside a charged defect that was alone, with no free carriers, the shifts would be roughly 0.2 eV higher for each positive charge and lower for each negative one, which can be 100% of them, and that isn't added. The few drawn atoms leave the zero of the shifts with a hole unsure by about 0.04 eV, or 8% of a shift of 0.5 eV. In five defects' cells, a cutoff of 600 eV or four k-points moved r²SCAN's shifts by at most 0.01 eV, or 2% of their mean size. Between gases, such shifts were within about 5% of those of PySCF with all electrons, though each metal had only two or three gases. No larger cell was tried, and no second code has repeated a film.", "lab_check": "Against hydroxyls' measured O 1s shifts in eight crystalline hydroxides and oxyhydroxides, r²SCAN's were 14% (0.16 eV) off on average, mostly too small, which passes our bar of 25%. LAK's and HSE06's were 12% off. In amorphous InGaZnO₄, ZnGa₂O₄ and ZnAl₂O₄, seven separations of O 1s from a metal's line, less the same in that metal's own oxide, were 92% (0.23 eV) off in r²SCAN, which misses that bar, though the sources themselves scatter by 0.1 to 0.3 eV. The shifts of metal–metal bonds in GaSe and InSe had the right sign and were 33% too small, but are too few for a test. No shift at a vacancy or a hydride was checked.", "series": "XPS shifts: added H atoms in amorphous In–Zn oxide (In:Zn = 1:5)", "cell": {"name": "cell 6, site 72", "atoms_with_no_defect": "In12 Zn60 O78", "side_Å": 12.22, "film's_density_g/cm³": 5.92}, "charge": "−1", "hydrogen_is": "H on metal", "atoms_within_4_Å_of_the_defect_or_described_below,_by_their_numbers_in_this_cell,_xyz_in_Å": "H 150: 0.00 0.00 0.00; Zn 30: 0.37 0.95 1.37; In 5: 0.55 0.16 -1.81; O 72: -1.06 -1.99 0.81; O 110: -0.74 1.78 -1.65; O 138: 1.75 -0.37 1.88; O 141: 2.51 0.34 -1.06; O 92: -2.11 1.18 1.36; In 2: 0.91 -2.30 1.34; Zn 21: -2.36 -0.72 1.41; O 91: 1.23 2.58 0.54; Zn 31: -2.38 1.65 -0.53; O 86: 0.31 -1.84 -2.37; O 145: -2.66 -0.75 -1.53; In 8: -1.53 -2.51 -1.36; Zn 70: 3.33 -0.65 0.46; Zn 12: -0.04 3.40 -0.67; O 79: 2.59 -2.43 0.06; Zn 13: 2.61 2.27 -0.91; O 94: 0.04 1.61 3.25; Zn 28: 1.89 -2.89 -1.73; O 140: 0.01 -3.89 -0.63", "about_this_form": ["This form came from a search for H on metal, which usually isn't the lowest at this charge: in r²SCAN a hydroxyl beside a metal–metal bond is often lower."], "atoms": [{"line": "O 1s of atom 110", "is": "the most changed O within 4 Å", "neighbours_(and_how_many_O_each_metal_has)": "Zn at 1.95 Å (5 O), Zn at 1.99 Å (4 O), Zn at 2.02 Å (4 O), In at 2.08 Å (4 O)", "from_the_defect_Å": 2.54, "in_the_perfect_film": "Zn at 2.00 Å (5 O), Zn at 2.01 Å (4 O), In at 2.03 Å (4 O), Zn at 2.08 Å (4 O)", "moved_from_there_Å": 0.29, "initial-state_shift_in_r²SCAN_eV": -0.36, "of_which_the_change_from_the_perfect_film_eV": -0.42, "shift_with_the_hole_eV": {"r²SCAN": -0.32, "LAK": -0.34, "HSE06": -0.35}}, {"line": "Zn 2p of atom 30", "is": "the nearest metal to an H on metal", "neighbours": "O at 1.98, 2.02, 2.02 and 2.49 Å; H at 1.71 Å; nearest metal Zn at 3.12 Å", "from_the_defect_Å": 1.71, "in_the_perfect_film": "O at 1.96, 2.01, 2.05 and 2.19 Å; nearest metal Zn at 3.07 Å", "moved_from_there_Å": 0.2, "initial-state_shift_in_r²SCAN_eV": 0.0, "of_which_the_change_from_the_perfect_film_eV": 0.13, "shift_with_the_hole_eV": {"r²SCAN": -0.27, "LAK": -0.27, "HSE06": -0.3}}], "other_atoms_within_4_Å": {"columns": "the atom (and its neighbours), its distance from the defect in Å, its initial-state shift in r²SCAN, and the change in that from the perfect film, in eV", "rows": ["In 5 (4 O and 1 H, was 4 O) 1.90 -0.02 -0.35", "O 72 (In2Zn2, was In2Zn) 2.39 -0.65 -0.25", "O 138 (InZn3) 2.59 -0.64 0.01", "O 141 (InZn3) 2.75 0.01 -0.28", "O 92 (Zn4) 2.77 -0.29 -0.18", "In 2 (5 O, was 6 O) 2.82 -0.01 -0.02", "Zn 21 (4 O) 2.85 -0.29 -0.13", "O 91 (Zn4) 2.91 0.06 -0.03", "Zn 31 (4 O, was 5 O) 2.95 -0.54 -0.06", "O 86 (In2Zn2) 3.02 0.28 -0.28", "O 145 (In2Zn, was In2Zn2) 3.16 -0.55 0.01", "In 8 (6 O) 3.24 -0.46 -0.06", "Zn 70 (4 O) 3.42 -0.41 0.00", "Zn 12 (4 O) 3.47 0.13 -0.11", "O 79 (InZn3) 3.55 -0.12 -0.01", "Zn 13 (4 O) 3.58 -0.09 -0.01", "O 94 (Zn4) 3.62 0.18 0.21", "Zn 28 (5 O, was 4 O) 3.86 -0.32 -0.13", "O 140 (InZn3, was In2Zn2) 3.94 -0.76 -0.35"]}, "initial-state_shifts_in_r²SCAN_of_the_cell's_78_O": {"mean_change_from_the_perfect_film_of_the_11_within_4_Å_eV": -0.14, "greatest_eV": {"here": 0.55, "at_the_same_sites_in_the_perfect_film": 0.56}, "number_over_+0.8_eV": {"here": 0, "at_the_same_sites_in_the_perfect_film": 0}}, "rough_addition_to_the_shifts_beside_the_defect_if_it_were_alone,_with_no_background_or_free_carriers,_as_a_point_charge_in_the_film's_calculated_static_permittivity_eV": -0.23, "mean_seconds_for_one_hole_on_16_vCPUs,_with_the_last_two_starting_from_r²SCAN's_orbitals": {"the start in PBEsol": 196, "r²SCAN": 343, "LAK": 470, "HSE06": 2282}, "run_times": ["r²SCAN ground state, with core levels and field gradients, in VASP, 2 runs (150 to 151 atoms): 455 to 516 s each on 16 vCPUs (AMD EPYC).", "single points with a core hole in r²SCAN, then LAK, then HSE06, in VASP, 2 runs (151 atoms): 2,823 to 3,768 s each on 16 vCPUs (AMD EPYC).", "LAK ground state, with core levels and field gradients, in VASP (151 atoms): 610 s on 16 vCPUs (Intel Xeon).", "HSE06 ground state, with core levels and field gradients, in VASP (151 atoms): 2,393 s on 16 vCPUs (AMD EPYC)."]}